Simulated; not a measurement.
{"formula": "NbVO5", "space_group": "Pnma", "property": "spin–orbit splittings at the band edges", "method": {"name": "r²SCAN with spin–orbit coupling", "program": "dft", "known_error": "In our tests on 11 semiconductors with no atom heavier than tellurium, r²SCAN's split-off energies were typically 5% under the measured ones (in Carrier and Wei, arXiv:cond-mat/0403409), while its gaps are usually too narrow, and its spin splittings have had only one test against measurement (Sakano et al., arXiv:1205.3005)."}, "notes": ["The bands, and so the gap, were made self-consistent with spin–orbit coupling, with no atom moved.", "The crystal has an inversion, which with time reversal keeps every level twofold, so no band's spins are split.", "Coordinates of k are in the reciprocal axes of the conventional cell.", "The remaining notes are on the crystal's structure and ground state.", "In our tests on thirteen oxides of pentavalent V, the gap in r²SCAN was from 13% narrower than the measured one to 30% wider, and more often wider."], "structure": {"cell": {"a": 11.902, "b": 5.557, "c": 6.981}, "sites": [["Nb", "4c", 0.0588, 0.25, 0.1564], ["V", "4c", 0.346, 0.25, 0.9706], ["O", "4a", 0, 0, 0], ["O", "4c", 0.2045, 0.25, 0.0285], ["O", "4c", 0.4233, 0.25, 0.1776], ["O", "8d", 0.1237, 0.5011, 0.3426]], "relaxed_in": "r²SCAN", "starting_structure": "a calculated one from the Materials Cloud three-dimensional crystals database, as copied in the data set Massive Atomic Diversity"}, "values": {"r²SCAN_gap_without_the_coupling_eV": 2.34, "r²SCAN_gap_with_the_coupling_eV": 2.33, "valence_top_at": "zone-boundary point k = (0.5, 0, 0.5)", "conduction_bottom_at": "Γ", "valence_spin_splitting_meV": 0, "valence_spin_splitting_coefficient_α_eV_Å": 0, "conduction_spin_splitting_meV": 0, "conduction_spin_splitting_coefficient_α_eV_Å": 0}, "ground_state": {"method": "r²SCAN", "program": "dft", "energy_above_hull_meV_per_atom": 0, "magnetic_order": "none"}, "notes_on_the_results": {"notes": ["Without the coupling, neither edge is a threefold level that lies clear of the other bands, so no split-off energy is given."]}, "run_times": {"this_property": ["r²SCAN+SOC single point with band energies (28 atoms, 24 k-points, with a search for the band edges): 14 min on 16 vCPUs (AMD EPYC)."]}}